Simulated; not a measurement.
{"formula": "LaFeSi2", "space_group": "R-3m", "property": "relaxed structure and formation energy", "method": {"name": "r²SCAN", "program": "dft", "known_error": "On magnetic metals in our tests, it missed measured formation enthalpies by 0.08 eV per atom and volumes by 2% on average. Its competing phases and elements may have used any of our builds. Put on one zero, their energies agreed within 0.13 meV per atom in nine of ten, but about one magnetic run in fifty ended in another state."}, "notes": ["A learned potential took the relaxation's first steps, and DFT finished it. No distortion of lower symmetry was looked for, except any that an order of spins or orbitals brings, so the crystal may be unstable against one.", "The hull is built from a list of measured and predicted phases of these elements, in the same method. Most of those were relaxed by a learned potential and then loosely by DFT, which in a few left the potential's cell as it was.", "In our tests the cohesive energies of 22 transition metals missed by 0.4 eV per atom on average, and a compound carries its elements' errors in proportion.", "The states at the Fermi level are averaged over about 0.1 eV.", "The formation energy is relative to double hcp La, ferromagnetic bcc Fe and diamond Si.", "r²SCAN puts the magnetic metals Cr, Fe and Co too low in energy beside many of their compounds, so one that has been made can seem unstable, most of all where that element is among its competing phases. In our tests, the formation energies of CoSb, Co₂P, Zr₂Co, HfCo₂, FeGe, FeSi and Cr₃Si lay about 0.1 to 0.2 eV per atom above measured ones, but those of Pt's alloys with Cr or Fe (CrPt₃, FePt, FePt₃ and Fe₃Pt) lay about as far below.", "r²SCAN can give a metal moments that are too large, or that the real one lacks, and can choose the wrong order."], "caution": "Some of these results are doubtful; see the notes after them.", "structure": {"cell": {"a": 3.989, "c": 16.242}, "sites": [["La", "3a", 0, 0, 0], ["Fe", "3b", 0, 0, 0.5], ["Si", "6c", 0, 0, 0.204]], "relaxed_in": "r²SCAN", "before_relaxation": {"source": "a calculated one from the Alexandria database", "space_group": "R-3m", "cell": {"a": 3.949, "c": 16.156}, "sites": [["La", "3a", 0, 0, 0], ["Fe", "3b", 0, 0, 0.5], ["Si", "6c", 0, 0, 0.2032]]}}, "values": {"formation_energy_eV_per_atom": -0.541, "energy_above_hull_meV_per_atom": 43, "cohesive_energy_eV_per_atom": 5.02, "band_gap_eV": 0.0, "states_at_fermi_level_per_eV_per_atom": 0.49, "unenhanced_sommerfeld_coefficient_mJ_per_K2_per_mol_of_atoms": 1.17, "density_g_per_cm3": 5.58, "volume_Å3_per_atom": 18.65, "magnetic_order": "antiferromagnetic", "kind_of_order_is_decided_in_this_method": true, "net_moment_μB_per_formula_unit": 0.0, "dimensions_of_bonding": 3, "is_polar": false, "nearest_neighbours_Å": {"Fe–Si": 2.38, "La–Si": 3.12}, "neighbours": {"La": "8 Si (6 at 3.12 and 2 at 3.31 Å), 6 Fe at 3.55 Å and 6 La at 3.99 Å", "Fe": "6 Si at 2.38 Å and 6 La at 3.55 Å", "Si": "3 Fe at 2.38 Å, 3 Si at 2.60 Å and 4 La (3 at 3.12 and 1 at 3.31 Å)"}, "shortest_distances_of_other_pairs_Å": {"Fe–Fe": 3.99}, "lowest_mixture_of_other_formulas": [{"formula": "La6Si11", "space_group": "P2_1/c", "share_of_atoms": 0.5, "formation_energy_eV_per_atom": -0.733, "structure_is_by_analogy": true}, {"formula": "LaFe3Si2", "space_group": "P6_3/mmc", "share_of_atoms": 0.441, "formation_energy_eV_per_atom": -0.456, "structure_is_from": "Alexandria"}, {"formula": "FeSi", "space_group": "P2_13", "share_of_atoms": 0.059, "formation_energy_eV_per_atom": -0.276, "structure_is_from": "the Materials Project"}], "energy_above_that_mixture_meV_per_atom": 43}, "notes_on_the_results": {"notes": ["Another structure of this formula, one from the Materials Project in space group Cmcm, lies 39 meV per atom below the crystal. That structure has a formation energy of −0.580 eV per atom and 18.6 Å³ per atom, and is listed with 8 atoms in its primitive cell. On its own mesh of k-points, that structure's gap is zero in r²SCAN. The Materials Project or the COD lists a sample in that space group.", "A non-collinear magnetic order, of which none was calculated, is likely to be lower.", "In its magnetic order, a distortion strains the crystal by up to 1.7%, which is averaged out in the structure that is given."]}, "run_times": {"relaxation_and_ground_state": ["The learned potential PET-OMat, first guess at the structure, which DFT may not use (4 atoms): 8 s on 4 vCPUs (AMD EPYC).", "r²SCAN single point, 10 runs: from 6 s (4 atoms, 500 k-points, light settings) to 22 s (8 atoms, 196 k-points, spin-polarised, light settings) on 4 vCPUs (Intel Xeon), summing to 2.1 min.", "r²SCAN single point, 6 runs (spin-polarised): from 9 s (8 atoms, 250 k-points, light settings) to 90 s (16 atoms, 1,000 k-points) on 16 vCPUs (Intel Xeon), summing to 3.5 min.", "r²SCAN relaxation, 4 runs (spin-polarised): from 9 s (4 atoms, 675 k-points, 6 steps) to 24 s (4 atoms, 3,136 k-points, 5 steps) on 16 vCPUs, summing to 74 s.", "r²SCAN single point with band energies (8 atoms, 2,000 k-points, bands at 426 k-points, spin-polarised): 55 s on 16 vCPUs (Intel Xeon).", "Together these used 99 vCPU-minutes."]}}